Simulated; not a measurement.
{"material": "amorphous Si₇₄La₂₆ oxide", "family": "silicate, aluminate and oxynitride glasses", "design": {"Al": 0, "Mg": 0, "Sr": 0, "La": 26, "Y": 0, "Sc": 0, "Ta": 0, "Ti": 0, "nitrogen": 0}, "nominal_atomic_percent": {"Si": 25.78, "La": 9.06, "O": 65.16}, "method": "A learned potential (a NEP fitted to r²SCAN) cooled 16 melts of about 399 atoms from 3940 K at 7 K/ps in LAMMPS. Anions were kept from pairing in the melts, and any percentage of N in the name is of the anions. The densities and neighbours are the potential's, at 300 K, over the 16 that stayed amorphous. The mean coordination counts the anions around a cation, which lie within 3.2 Å of La and 2.1 Å of Si. The neighbours are counted in the same way. The rest are means over small cells, which the potential quenched faster. r²SCAN in the DFT code relaxed the atoms without spin, in a cell whose volume the potential had set, and HSE06 was run on the result. A gap lies between a cell's highest filled and lowest empty levels at Γ, so tail and defect states count. The formation energy is from the elements' crystals and O₂ and N₂ molecules, with no correction. The quench is many orders of magnitude faster than any real melt's, and the glass has no hydrogen or pores, so a deposited film may be denser or lighter. This composition may crystallise or unmix when it is really melted.", "check_against_measurements": {"summary": "This method's density was compared with 56 measurements on bulk silicate, aluminate and oxynitride glasses, of which 23 were new after the potential's last refit. It was 4% low on average and 11% low at worst, in the only glass with Ta, and a change between two glasses was off by 3.7% (root mean square). Only one glass had Ti, and every one with nitrogen also had Mg, Sr, Sc, Y or La. The number density is the same quantity over the known mean mass, so it has the same errors. No deposited film was compared, and nor was any gap, formation energy or coordination number.", "properties": {"density": {"bar": "met", "least_change_taken_as_resolved": "8%"}, "number density": {"bar": "met", "least_change_taken_as_resolved": "8%"}}}, "density_g_per_cm3": {"mean": 3.324, "standard_error": 0.012}, "atoms_per_nm3": {"mean": 66.204, "standard_error": 0.246}, "mean_coordination": {"mean": 4.724, "standard_error": 0.01}, "formation_energy_ev_per_atom": {"mean": -3.131, "standard_error": 0.006}, "r2scan_gap_ev": {"mean": 4.502, "standard_error": 0.149}, "hse06_gap_ev": {"mean": 5.843, "standard_error": 0.146}, "each_glass_density_g_per_cm3": [3.316, 3.324, 3.404, 3.345, 3.314, 3.355, 3.299, 3.357, 3.3, 3.267, 3.397, 3.255, 3.381, 3.239, 3.33, 3.308], "neighbours": {"La": {"O": {"number": 6.779, "distance_angstrom": 2.562}}, "Si": {"O": {"number": 4.002, "distance_angstrom": 1.63}}}, "small_cells": {"asked": 6, "relaxed": 6, "with_hse06": 6, "whose_relaxation_ended_early": 0, "with_crystalline_order": 0}, "run_times": ["a learned potential's quench at 7 K/ps in LAMMPS, 4 melts to a run, 4 runs (399 atoms): 2,547 to 3,945 s each on 4 vCPUs (AMD EPYC, Intel Xeon).", "a learned potential's quench of 6 small cells in LAMMPS (83 atoms): 180 s on 4 vCPUs (AMD EPYC).", "r²SCAN relaxation, 6 runs (78 to 83 atoms): 51 to 216 s each on 16 vCPUs (Intel Xeon).", "r²SCAN single point, 6 runs (78 to 83 atoms): 8 to 17 s each on 16 vCPUs (Intel Xeon).", "HSE06 single point, 6 runs (78 to 83 atoms): 18 to 41 s each on 16 vCPUs (Intel Xeon)."]}